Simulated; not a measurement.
{"formula": "Sr4Au9Al13", "space_group": "P-6m2", "property": "optical response and colour of a metal", "method": {"name": "r²SCAN", "program": "dft", "known_error": "In our tests on 21 metals, its reflectance near 633 nm missed the measured one by 4 percentage points in the median, but by 19 to 28 in copper, TiN and AuAl₂, and in an earlier test by 38 in VN."}, "notes": ["The spectrum is that of independent particles, without local fields or spin–orbit coupling. The free electrons' damping isn't calculated, but taken as 0.1 eV. The transitions between bands are smeared by 0.1 eV, and their lifetimes, which would smooth peaks and dips, are left out.", "A reflectance is a flat surface's at normal incidence, and the colour is that of its mirror reflection in daylight. They and ε are means over polarisations. The film is free-standing and has that mean ε, and the sunlight is AM1.5G. The sphere is far smaller than the wavelength, and a value for a range is a mean over photon energy. The dip is the lowest clear local minimum from 390 to 750 nm, and its place is only rough.", "r²SCAN puts the filled d bands of Au too high, so any transitions from them begin too low, in a true metal by some tenths of an eV.", "The lowest plasmon is taken as the first energy at which ε₁ rises through zero with an ε₂ under 2, or under 5 if that zero is sharp. The strongest peak of energy loss can lie far higher. Over 8 eV ε₁ often grazes zero, so the plasmon can be many eV wide, and another zero could have counted. Its energy hasn't been tested against measurement."], "values": {"unscreened_plasma_energy_of_free_electrons_eV": 3.87, "least_unscreened_plasma_energy_over_polarisations_eV": 2.72, "polarisation_of_plasmon_and_onset": "along c", "lowest_plasmon_eV": 13.48, "interband_onset_eV": null, "reflectance_percent": {"450 nm": 50, "550 nm": 55, "633 nm": 65, "650 nm": 66}, "permittivity_at_633_nm": {"ε1": -9.7, "ε2": 13}, "dip_in_reflectance": {"wavelength_nm": 410, "reflectance_percent": 45}, "interband_ε2": {"0.5 eV": 134, "0.75 eV": 71, "1 eV": 40, "1.25 eV": 29, "1.5 eV": 19, "2 eV": 12, "3 eV": 11, "5 eV": 4.8}, "plasmonic_quality_−ε1/ε2_at_633_nm": 0.77, "colour_CIELAB": {"L*": 80, "a*": 4, "b*": 7, "C*": 8}, "sunlight_absorbed_by_an_opaque_piece_percent": 32, "daylight_through_a_10_nm_film_percent": 35, "width_of_hyperbolic_range_eV": 0.0, "absorption_of_a_small_sphere_in_water_um2_per_um3": {"400 to 700 nm": 22, "700 to 1350 nm": 4.1}, "mean_interband_ε2_from_800_to_2500_nm": 51}, "structure": {"cell": {"a": 11.806, "c": 4.284}, "sites": [["Sr", "1a", 0, 0, 0], ["Sr", "3k", 0.4623, 0.5377, 0.5], ["Au", "3j", 0.2081, 0.7919, 0], ["Au", "3j", 0.5818, 0.4182, 0], ["Au", "3k", 0.874, 0.126, 0.5], ["Al", "1c", "1/3", "2/3", 0], ["Al", "3k", 0.134, 0.866, 0.5], ["Al", "3k", 0.7479, 0.2521, 0.5], ["Al", "6l", 0.3223, 0.0438, 0]], "relaxed_in": "r²SCAN", "starting_structure": "a guess, made by putting other elements into another crystal's structure, and relaxing or resizing it with learned potentials"}, "ground_state": {"method": "r²SCAN", "program": "dft", "energy_above_hull_meV_per_atom": 0, "magnetic_order": "none"}, "notes_on_the_results": {"notes": ["The free electrons' plasma energy is 3.87 eV (2.7 across c and 5.5 along c). The plasmon is given for light polarised along c, where the crystal conducts best. That polarisation's ε₁ first rises through zero at 2.19 eV, but with an ε₂ of 9.5 that is too damped to count as a plasmon. The lowest zero that is sharp, or has little loss, is the plasmon at 13.48 eV.", "For light polarised along c, the ε₂ of the transitions between bands is already over 1 at 0.3 eV, the lowest energy that is looked at, so no onset is given. A clear window, in which it stays under 1 just above the plasmon, is looked for only where the plasmon lies under 5 eV.", "At 633 nm, depending on the polarisation, it reflects 68% across c and 59% along c, a contrast of 9 points.", "The absorption of a small sphere of it in water has no strong, clear peak between 0.5 and 5 eV, but rises to 110 μm² per μm³ by 5 eV. The sphere's plasmon needs ε₁ near −3.5 and a small ε₂.", "From 2.20 eV to 2.36 eV, ε₁ is negative for one polarisation and positive for another. But to count as hyperbolic it has to be larger in size than ε₂ in both, and no such range is 0.05 eV wide. Within that stretch it comes nearest at 2.28 eV, where ε is −6.7 + 10i across c and 2.2 + 13i along c."]}, "run_times": {"this_property": ["r²SCAN single point with independent-particle optics (26 atoms, 160 k-points, 298 bands, k·p interpolation between the k-points): 71 s on 16 vCPUs (AMD EPYC)."]}}